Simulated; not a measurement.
{"formula": "Ru(NH3)4(HSO3)2", "space_group": "P2_1/c", "property": "relaxed structure and formation energy", "method": {"name": "r²SCAN+rVV10", "program": "dft", "known_error": "On molecular and organic crystals with hydrogen in our tests, none with a Hubbard U, it put 14 formation energies 0.1 eV per atom below their measured enthalpies, and made volumes 5% too small, on average. Its competing phases and elements may have used any of our builds. Put on one zero, their energies agreed within 0.13 meV per atom in nine of ten, but about one magnetic run in fifty ended in another state."}, "notes": ["The hull is built from a list of measured and predicted phases of these elements, in the same method. Most of those were relaxed by a learned potential and then loosely by DFT, which in a few left the potential's cell as it was.", "In our tests the cohesive energies of 22 transition metals missed by 0.4 eV per atom on average, and a compound carries its elements' errors in proportion.", "The formation energy leaves out zero-point energy, which matters with so much hydrogen, and in our tests those of compounds rich in N–H bonds lay 0.06 to 0.19 eV per atom below their measured enthalpies.", "The cohesive energy is relative to free atoms, and not to free molecules.", "A label such as O1 counts that element's sites, in the structure's order.", "Our list of phases has no other structure of this formula, so none was compared.", "In a crystal of molecules, the gap in r²SCAN+rVV10 was typically 35 to 45% narrower than by G₀W₀ in our tests."], "values": {"formation_energy_eV_per_atom": -0.773, "energy_above_hull_meV_per_atom": 64, "cohesive_energy_eV_per_atom": 3.8, "band_gap_eV": 3.01, "gap_is_direct": false, "least_direct_gap_eV": 3.03, "density_g_per_cm3": 2.5, "volume_Å3_per_atom": 8.15, "magnetic_order": "none", "dimensions_of_bonding": 0, "is_polar": false, "nearest_neighbours_Å": {"O–H": 1.0, "N–H": 1.02, "O–S": 1.48, "Ru–N": 2.14}, "neighbours": {"Ru": "4 N at 2.14 Å and 2 S at 2.25 Å [RuN₄S₂ octahedron]", "O1 and O2": "1 S at 1.48 to 1.51 Å", "O3": "1 H at 1.00 Å and 1 S at 1.63 Å", "N1 and N2": "3 H at 1.02 Å and 1 Ru at 2.14 Å", "H1, H2, H5, H6 and H7": "1 N at 1.02 Å, facing 1 O at 2.02 to 2.24 Å (N–H···O 134 to 172°)", "H3": "1 O at 1.00 Å, facing 1 O at 1.68 Å (O–H···O 178°)", "H4": "1 N at 1.02 Å, facing 1 O at 2.41 Å (N–H···O 125°)", "S": "3 O (1 at 1.48, 1 at 1.51 and 1 at 1.63 Å) and 1 Ru at 2.25 Å"}, "lowest_mixture_of_other_formulas": [{"formula": "H2O", "space_group": "R-3", "share_of_atoms": 0.593, "formation_energy_eV_per_atom": -1.067, "structure_is_from": "the Materials Project"}, {"formula": "NH3·H2O", "space_group": "Pbca", "share_of_atoms": 0.173, "formation_energy_eV_per_atom": -0.675}, {"formula": "N2", "space_group": "P4_2/mnm", "share_of_atoms": 0.123, "formation_energy_eV_per_atom": -0.047, "structure_is_from": "the Materials Project"}, {"formula": "RuS2", "space_group": "Pa-3", "share_of_atoms": 0.111, "formation_energy_eV_per_atom": -0.74, "structure_is_from": "the Materials Project"}], "energy_above_that_mixture_meV_per_atom": 64}, "measured": ["Measured at an unlisted temperature: a = 6.202 Å, b = 7.021 Å, c = 11.761 Å and β = 115.30° (Condren et al., Acta Crystallographica C, 1990; COD 9007770). The relaxed volume is 4.9% smaller. In the measured cell, the relaxed fractional coordinates put every atom but H within 0.07 Å of its measured place, and every H within 0.35 Å. A measured place of H is often rough, above all where it was found with X-rays, which hardly see H and put it too near the atom that it is bonded to.", "Measured: volume 8.57 Å³/atom (diffraction)."], "structure": {"cell": {"a": 6.148, "b": 6.864, "c": 11.573, "beta": 115.68}, "sites": [["Ru", "2a", 0, 0, 0], ["O", "4e", 0.0507, 0.0956, 0.6425], ["O", "4e", 0.2998, 0.7175, 0.3726], ["O", "4e", 0.3217, 0.6103, 0.0575], ["N", "4e", 0.1735, 0.1878, 0.9176], ["N", "4e", 0.3162, 0.0082, 0.1786], ["H", "4e", 0.0906, 0.1814, 0.3845], ["H", "4e", 0.1776, 0.1194, 0.8404], ["H", "4e", 0.2234, 0.5327, 0.0903], ["H", "4e", 0.3299, 0.1367, 0.2251], ["H", "4e", 0.3469, 0.2193, 0.9808], ["H", "4e", 0.3204, 0.5982, 0.7415], ["H", "4e", 0.4711, 0.501, 0.6673], ["S", "4e", 0.1412, 0.7398, 0.9358]], "relaxed_in": "r²SCAN+rVV10", "before_relaxation": {"source": "a measured one from the Crystallography Open Database", "space_group": "P2_1/c", "cell": {"a": 6.202, "b": 7.021, "c": 11.761, "beta": 115.3}, "sites": [["Ru", "2a", 0, 0, 0], ["O", "4e", 0.0505, 0.1002, 0.6383], ["O", "4e", 0.2957, 0.7198, 0.3744], ["O", "4e", 0.3144, 0.6167, 0.0575], ["N", "4e", 0.1701, 0.1817, 0.9166], ["N", "4e", 0.3121, 0.0071, 0.1751], ["H", "4e", 0.099, 0.216, 0.395], ["H", "4e", 0.184, 0.126, 0.854], ["H", "4e", 0.238, 0.565, 0.082], ["H", "4e", 0.3, 0.101, 0.204], ["H", "4e", 0.303, 0.199, 0.968], ["H", "4e", 0.311, 0.573, 0.719], ["H", "4e", 0.43, 0.51, 0.659], ["S", "4e", 0.1395, 0.7395, 0.937]]}}, "notes_on_the_results": {"notes": ["DFT reaches this structure both by itself and after a learned potential has taken the relaxation's first steps. No distortion of lower symmetry was looked for, except any that an order of spins or orbitals brings, so the crystal may be unstable against one.", "The strongest bonds, judged by their lengths, form separate RuO₆N₄H₁₄S₂ groups, and the shortest contact between those is O–H at 1.68 Å. Between atoms other than H it is O–O at 2.68 Å.", "The formation energy is relative to hcp Ru, O₂ molecules, N₂ molecules, H₂ molecules and orthorhombic S₈.", "The relaxed crystal is itself among the listed phases, one from the Materials Project, and the Materials Project or the COD lists a sample in its space group.", "No moments survive from a start with parallel spins.", "The band gap is indirect, from the zone-boundary point k = (0.5, 0, 0) to Γ. The least direct gap lies at Γ. Here k is in the reciprocal axes of the conventional cell."]}, "run_times": {"relaxation_and_ground_state": ["The learned potential PET-MAD, first guess at the structure, which DFT may not use (54 atoms): 16 s on 4 vCPUs (Intel Xeon).", "r²SCAN+rVV10 single point, 2 runs (54 atoms, 24 k-points, spin-polarised): 7 to 16 s each on 16 vCPUs.", "r²SCAN+rVV10 relaxation, 4 runs (54 atoms): from 9 s (90 k-points, 2 steps) to 46 s (24 k-points, 12 steps) on 16 vCPUs, summing to 91 s.", "r²SCAN+rVV10 single point with band energies, 2 runs (54 atoms, 24 k-points): 15 s (bands at 25 k-points) and 18 s (bands at 74 k-points) on 16 vCPUs (Intel Xeon).", "Together these used 40 vCPU-minutes."]}}